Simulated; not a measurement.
{"title": "On CoCl₂(10-14), one Co atom takes 2 hfac in exchange for the surface's halide", "sort": "ligand exchange", "process": "A model of a step in thermal atomic layer etching. Materials and reagents are varied systematically, so this pair needn't be a known or workable etch.", "surface": "CoCl₂(10-14). The reacting atom is one of the top Co atoms, chosen for its low coordination. It starts with 5 Cl as neighbours, of which no Cl is terminal.", "notation": "Each energy is that of its equation's right side less the left, so it's negative where energy is released. What isn't in square brackets is a gas. hfac is hexafluoroacetylacetonate.", "series": [{"series": "On chlorides, heavier halides and chlorinated surfaces, a metal atom takes 2 hfac in exchange for the surface's halide", "what_changes": "the surface", "here": "CoCl₂(10-14)"}, {"series": "On the (10-14) face of a dichloride of the CdCl₂ type, a metal atom takes 2 hfac in exchange for the surface's halide", "what_changes": "the compound", "here": "CoCl₂"}, {"series": "On CoCl₂(10-14), one Co atom takes 2 of an anionic ligand in exchange for the surface's halide", "what_changes": "the ligand", "here": "hfac"}, {"series": "On CoCl₂(10-14), one Co atom takes one hfac after another", "what_changes": "their number", "here": 2}, {"series": "On chlorides, heavier halides and chlorinated surfaces, a metal atom takes as many hfac as its valence", "what_changes": "the surface", "here": "CoCl₂(10-14)"}], "method": {"slab": "The slab was cut from the crystal, at r²SCAN+rVV10's lattice, as a stoichiometric and nonpolar one whose ending the learned potential PET-MAD chose. Both its sides were relaxed in r²SCAN+rVV10 before its lowest atoms were held. Its ions start in high spin, all parallel. The searches for lower electronic states keep that order, and no Hubbard U is used. For this record DFT relaxed all but the 18 held atoms of the slab's 72 (Co₂₄Cl₄₈), in a periodic cell of 12.70 by 12.70 Å at 67° (1.49 nm²) that is 27.5 Å high.", "dft": "Plane-wave PAW DFT in our DFT code, with a cutoff of 570 eV (around which the plane waves fade out), the Γ point alone, Gaussian smearing of 0.02 eV and a dipole correction. Each gas is one molecule in a box, at the same cutoff. Structures were converged on r²SCAN+rVV10's own forces, to 0.03 eV/Å unless a doubt says otherwise, by our optimiser, in which a learned potential only chooses the next point. Each energy is then a single point with a search for lower electronic states, magnetic ones included. The values in HSE06-D3(BJ), rev-vdW-DF2, RPBE and ωB97M-V are such single points on r²SCAN+rVV10's structures, and not those methods' own minima or saddles. RPBE has no dispersion term, so can put a state that dispersion binds, as it does a large adsorbed molecule, far too high.", "search": "Each changed surface was searched with the potential PET-MAD-S 1.6, learned from r²SCAN without spin, with D3(BJ) added, in 144 to 480 relaxations from random starts, short hot dynamics, ligands placed anew and hops of anions. That potential was shown Mg in place of Co, and Zn for the reacting atom. The lowest forms were then annealed and ranked again by a second learned potential, for further starts. Only forms in which every ligand is whole and bonded to the reacting atom, and no other metal atom has moved by over 1.6 Å, were counted. Those counts include a deeper search, from new starts and with more moves of anions, for the surface with 2 hfac on its Co atom and 2 Cl fewer and the surface without its Co atom and 2 Cl. The vacancy was also searched without the limit on moves, which gained 0.1 eV at most. Molecules' shapes and spins were searched with the learned potential OrbMol-v2. DFT relaxed the lowest one or few of each, and its own lowest is given. A lower form may exist.", "crystal": "The bulk crystal is CoCl₂ in the space group R-3m, relaxed in r²SCAN+rVV10, with a 7×7×7 mesh of k-points. It starts as a ferromagnet, and its largest moment in μB ends at 2.7 in HSE06-D3(BJ), 2.5 in RPBE, 2.5 in rev-vdW-DF2, 2.6 in r²SCAN+rVV10 and 2.7 in ωB97M-V."}, "known_errors": ["This sort missed our check against the temperatures at which chlorosilanes and TiCl₄ begin to etch fluoride powders, which tests only an order. Over 17 cases, the energy of an atom's whole removal from one flat face in r²SCAN+rVV10 put 28 of 38 like pairs (74%) in the measured order, where the mark was 75% and chance gives 50%. Those cases rest on seven slabs, and no other ligand or sort of surface was tested.", "A search with twice the effort and another seed led DFT to a form of one of the changed surfaces over 0.1 eV lower in 11 of 46 repeated cases (by up to 1.33 eV). Those repeats were made without any deeper search. On halides, slabs with 1.5 to 2.1 times the atoms changed 12 cases' energies by 0.076 eV on average (2.1% of their mean size), and by at most 0.22. VASP, on the same structures and where it found the same total moments, changed 26 cases' energies by 0.035 eV on average (1.3% of their mean size), and by at most 0.18. A finer k-mesh changed 24 cases' energies by 0.007 eV on average (0.2% of their mean size), and by at most 0.08.", "With two or more ligands on the atom, one search alone can miss a far lower form. ", "Molecules and crystals passed our check of the changes between like cases, against measured or tabulated enthalpies, which include the vibrations that these energies lack. r²SCAN+rVV10's mean errors, with their shares of the enthalpies' mean size, were 0.17 eV (5%) for 19 sublimations of halides, 0.10 eV (9%) for 13 gaseous dimers and adducts, 0.31 eV (33%) for 9 gas reactions that each exchange two to four F for Cl (half of it from InF₃ alone) and 0.33 eV (35%) for 4 reactions that form gaseous acetylacetonates. In the first two groups its values mostly lie above the enthalpies. On r²SCAN+rVV10's structures the four shares were 4, 8, 50 and 52% in HSE06-D3(BJ); 11, 10, 39 and 46% in rev-vdW-DF2; 43, 42, 41 and 53% in RPBE; 4, 5, 35 and 24% in ωB97M-V.", "Energies are electronic ones, extrapolated to no smearing, with no zero-point, thermal or entropy terms and no spin–orbit coupling. They hold for this slab and coverage, and the slab's size wasn't varied for this case.", "These are differences between minima. No barrier was calculated, nor any decomposition of the ligands, and each gas is the one written molecule, though some would condense or form larger ones."], "doubts": ["Some of these results are doubtful; see the notes after them."], "values": [{"quantity": "energy to take up the last ligand from its acid", "definition": "[the surface with 1 hfac on its Co atom and 1 Cl fewer] + Hhfac → [the surface with 2 hfac on its Co atom and 2 Cl fewer] + HCl", "eV": {"r²SCAN+rVV10": -0.01, "HSE06-D3(BJ)": 0.32, "rev-vdW-DF2": 0.16, "RPBE": 1.09, "ωB97M-V": 0.04}, "agreement": "The 4 methods with dispersion lie on both sides of zero, and span 0.33 eV."}, {"quantity": "energy for the atom to leave with its ligands", "definition": "[the surface with 2 hfac on its Co atom and 2 Cl fewer] → [the surface without its Co atom and 2 Cl] + Co(hfac)₂", "eV": {"r²SCAN+rVV10": 1.63, "HSE06-D3(BJ)": 1.45, "rev-vdW-DF2": 0.85, "RPBE": -1.57, "ωB97M-V": 2.01}, "agreement": "The 4 methods with dispersion agree on the sign, and span 1.16 eV, or 71% of r²SCAN+rVV10's value. RPBE, without dispersion, has the opposite sign to r²SCAN+rVV10."}, {"quantity": "energy for the atom to leave as its plain halide", "definition": "[the starting surface] → [the surface without its Co atom and 2 Cl] + CoCl₂", "eV": {"r²SCAN+rVV10": 2.85, "HSE06-D3(BJ)": 3.03, "rev-vdW-DF2": 2.12, "RPBE": 0.88, "ωB97M-V": 3.11}, "agreement": "The 4 methods with dispersion agree on the sign, and span 0.99 eV, or 35% of r²SCAN+rVV10's value. RPBE, without dispersion, has the same sign as r²SCAN+rVV10."}, {"quantity": "energy of the whole removal from this site", "definition": "[the starting surface] + 2 Hhfac → [the surface without its Co atom and 2 Cl] + Co(hfac)₂ + 2 HCl", "eV": {"r²SCAN+rVV10": 2.0, "HSE06-D3(BJ)": 2.33, "rev-vdW-DF2": 1.51, "RPBE": 0.58, "ωB97M-V": 2.37}, "agreement": "The 4 methods with dispersion agree on the sign, and span 0.86 eV, or 43% of r²SCAN+rVV10's value. RPBE, without dispersion, has the same sign as r²SCAN+rVV10."}, {"quantity": "energy of the whole removal from the bulk crystal", "definition": "[one Co atom's share of the bulk crystal] + 2 Hhfac → Co(hfac)₂ + 2 HCl", "eV": {"r²SCAN+rVV10": 1.45, "HSE06-D3(BJ)": 1.66, "rev-vdW-DF2": 1.28, "RPBE": 0.47, "ωB97M-V": 1.64}, "agreement": "The 4 methods with dispersion agree on the sign, and span 0.38 eV, or 26% of r²SCAN+rVV10's value. RPBE, without dispersion, has the same sign as r²SCAN+rVV10."}], "notes": ["For Co(hfac)₂, a form whose total moment is 2 μB smaller lies only 0.16 eV higher in r²SCAN+rVV10. The other methods didn't calculate it.", "HSE06-D3(BJ)'s values are less sure, since the program warned of the starting surface, the surface with 1 hfac on its Co atom and 1 Cl fewer, the surface with 2 hfac on its Co atom and 2 Cl fewer and the surface without its Co atom and 2 Cl (dispersion reference change).", "D3's coefficients for Co switch near these structures, by a step of about 0.05 eV for each such atom, so HSE06-D3(BJ)'s values, and any that build on them, are less sure."], "states": {"about": "All of these are r²SCAN+rVV10's, unless a key names another method. An atom's number is its place in the cell, and a bonded neighbour is any atom within about 1.3 times the sum of the covalent radii. Atoms' moments are Hirshfeld's. A slab's gap and edges are those of the whole thin slab at its k-points, surface states and underside included, so they aren't the material's own. Where a molecule has no bound empty level, its LUMO is a state of its box. The dipole is the whole cell's, and is positive where its positive end is on top. Numbers differ from state to state. Positions are those of the reacting atom, its ligands and their bonded neighbours, or of the atoms around a vacancy, with the vacuum along +z.", "each": [{"state": "the starting surface", "formula": "Co₂₄Cl₄₈", "bonded_neighbours_Å": {"Co15": "Cl63 2.32, Cl62 2.32, Cl44 2.35, Cl60 2.49, Cl45 2.49"}, "bonds_that_tie_it_to_the_surface_Å": {"Co15": [2.32, 2.32, 2.35, 2.49, 2.49]}, "bader_charges_e": {"Co15": 1.21}, "moments_muB": {"cell": 72.0, "Co15": 2.64, "sizes on the other Co": "2.62 to 2.64"}, "gap_eV": {"r²SCAN+rVV10": 1.56, "HSE06-D3(BJ)": 3.9}, "band_edges_from_the_vacuum_eV": {"r²SCAN+rVV10": {"highest_filled": -6.66, "lowest_empty": -5.1}, "HSE06-D3(BJ)": {"highest_filled": -7.62, "lowest_empty": -3.72}}, "dipole_e_Å": 0.01, "positions_Å": "Co15 14.56 9.95 13.64; Cl44 14.70 9.74 11.30; Cl45 14.06 7.51 13.74; Cl60 17.00 9.46 13.74; Cl62 15.25 12.11 14.14; Cl63 12.31 10.15 14.15"}, {"state": "the surface with 1 hfac on its Co atom and 1 Cl fewer", "formula": "Co₂₄C₅HO₂Cl₄₇F₆", "other_starts_relaxed_by_dft_lie_higher_by_eV": [0.0, 0.0, 0.26], "bonded_neighbours_Å": {"Co15": "O84 2.00, O72 2.22, Cl62 2.41, Cl60 2.43, Cl44 2.46, Cl45 2.47"}, "bonds_that_tie_it_to_the_surface_Å": {"Co15": [2.41, 2.43, 2.46, 2.47]}, "ligands'_bonds_to_metal_atoms_Å": ["hfac: O72–Co10 2.13, O72–Co15 2.22, O84–Co15 2.00"], "rise_from_its_starting_place_Å": 0.39, "bader_charges_e": {"Co15": 1.31, "O72": -1.23, "O84": -1.18, "sum over the ligands": -0.75}, "moments_muB": {"cell": 72.0, "Co15": 2.65, "sizes on the other Co": "2.62 to 2.65"}, "gap_eV": {"r²SCAN+rVV10": 1.42, "HSE06-D3(BJ)": 3.6}, "dipole_e_Å": 0.03}, {"state": "the surface with 2 hfac on its Co atom and 2 Cl fewer", "formula": "Co₂₄C₁₀H₂O₄Cl₄₆F₁₂", "other_starts_relaxed_by_dft_lie_higher_by_eV": [0.02, 0.14, 0.28], "bonded_neighbours_Å": {"Co15": "O83 1.97, O97 2.04, O85 2.22, Cl44 2.40, Cl59 2.42, Cl61 2.48"}, "bonds_that_tie_it_to_the_surface_Å": {"Co15": [2.4, 2.42, 2.48]}, "ligands'_bonds_to_metal_atoms_Å": ["hfac: O71–Co10 1.93, O83–Co15 1.97", "hfac: O85–Co15 2.22, O85–Co17 2.05, O97–Co15 2.04"], "rise_from_its_starting_place_Å": 0.38, "bader_charges_e": {"Co15": 1.36, "O71": -1.21, "O83": -1.23, "O85": -1.22, "O97": -1.18, "sum over the ligands": -1.51}, "moments_muB": {"cell": 72.0, "Co15": 2.63, "sizes on the other Co": "2.62 to 2.65"}, "gap_eV": {"r²SCAN+rVV10": 1.31, "HSE06-D3(BJ)": 3.39}, "band_edges_from_the_vacuum_eV": {"r²SCAN+rVV10": {"highest_filled": -6.39, "lowest_empty": -5.08}, "HSE06-D3(BJ)": {"highest_filled": -7.42, "lowest_empty": -4.03}}, "dipole_e_Å": 0.06, "positions_Å": "Co10 17.79 11.76 13.93; Co15 14.72 9.54 14.02; Co17 11.64 7.85 13.77; Cl44 14.09 7.23 13.76; Cl59 17.11 9.32 13.71; Cl61 14.67 9.70 11.55; O71 17.23 11.40 15.75; C72 17.62 10.72 16.73; C73 19.00 11.10 17.32; F74 18.97 11.12 18.66; F75 19.40 12.29 16.89; F76 19.92 10.19 16.95; C77 16.99 9.64 17.33; C78 15.80 9.05 16.89; C79 15.33 7.76 17.59; F80 15.65 6.71 16.82; F81 14.00 7.77 17.75; F82 15.90 7.57 18.79; O83 15.04 9.42 15.96; H84 17.47 9.19 18.19; O85 12.54 9.58 14.41; C86 12.27 10.24 15.48; C87 11.28 9.60 16.45; F88 10.04 10.06 16.29; F89 11.63 9.80 17.72; F90 11.26 8.25 16.25; C91 12.84 11.43 15.86; C92 13.96 12.00 15.23; C93 14.55 13.22 15.97; F94 15.17 12.78 17.09; F95 13.60 14.07 16.37; F96 15.44 13.87 15.24; O97 14.60 11.56 14.25; H98 12.48 11.89 16.77"}, {"state": "Hhfac", "formula": "C₅H₂O₂F₆", "bonded_neighbours_Å": {"H1": "O14 1.01"}, "bader_charges_e": {"H1": 0.65, "O14": -1.16}}, {"state": "HCl", "formula": "HCl", "bonded_neighbours_Å": {"H1": "Cl2 1.28"}, "bader_charges_e": {"H1": 0.29, "Cl2": -0.29}}, {"state": "the surface without its Co atom and 2 Cl", "formula": "Co₂₃Cl₄₆", "other_starts_relaxed_by_dft_lie_higher_by_eV": [0.93], "bonded_neighbours_Å": {"Cl43": "Co7 2.34, Co23 2.34", "Cl59": "Co10 2.22, Co23 2.44", "Cl60": "Co16 2.22, Co7 2.44", "Co23": "Cl43 2.34, Cl53 2.43, Cl59 2.44, Cl56 2.50, Cl50 2.50, Cl48 2.52", "Co7": "Cl43 2.34, Cl53 2.43, Cl60 2.44, Cl45 2.50, Cl32 2.51, Cl30 2.52", "Co10": "Cl59 2.22, Cl58 2.27, Cl57 2.29, Cl56 2.29", "Co16": "Cl60 2.22, Cl61 2.27, Cl47 2.29, Cl45 2.29"}, "moments_muB": {"cell": 69.0, "sizes on the other Co": "2.60 to 2.64"}, "gap_eV": {"r²SCAN+rVV10": 1.39, "HSE06-D3(BJ)": 3.7}, "dipole_e_Å": 0.09, "positions_Å": "Co7 14.15 7.48 11.44; Co10 18.08 11.65 13.58; Co16 11.62 7.37 13.58; Co23 16.99 9.37 11.44; Cl43 14.69 9.75 11.33; Cl59 17.01 9.72 13.85; Cl60 13.81 7.60 13.85"}, {"state": "Co(hfac)₂", "formula": "CoC₁₀H₂O₄F₁₂", "other_starts_relaxed_by_dft_lie_higher_by_eV": [0.16], "bonded_neighbours_Å": {"Co1": "O16 1.91, O2 1.91, O14 1.91, O28 1.91"}, "bader_charges_e": {"Co1": 1.43, "O2": -1.18, "O14": -1.18, "O16": -1.18, "O28": -1.18}, "moments_muB": {"molecule": 3.0, "Co1": 2.64}, "homo_lumo_gap_eV": {"r²SCAN+rVV10": 2.19, "HSE06-D3(BJ)": 4.16}, "positions_Å": "Co1 10.65 9.98 10.74; O2 10.96 10.74 9.01; C3 11.93 10.38 8.28; C4 11.98 11.13 6.95; F5 10.85 10.92 6.26; F6 13.01 10.75 6.18; F7 12.09 12.45 7.17; C8 12.90 9.42 8.56; C9 12.93 8.69 9.74; C10 14.04 7.66 9.96; F11 14.77 7.99 11.03; F12 14.87 7.56 8.91; F13 13.51 6.45 10.18; O14 12.13 8.77 10.72; H15 13.67 9.24 7.82; O16 10.58 11.21 12.20; C17 9.59 11.28 12.98; C18 9.76 12.35 14.07; F19 10.85 12.07 14.80; F20 9.93 13.55 13.52; F21 8.71 12.41 14.90; C22 8.41 10.54 12.94; C23 8.17 9.56 11.98; C24 6.85 8.78 12.01; F25 6.05 9.18 13.01; F26 6.19 8.95 10.86; F27 7.09 7.47 12.17; O28 8.93 9.19 11.03; H29 7.65 10.73 13.68"}, {"state": "CoCl₂", "formula": "CoCl₂", "bonded_neighbours_Å": {"Co1": "Cl2 2.06, Cl3 2.06"}, "bader_charges_e": {"Co1": 1.06, "Cl3": -0.53}, "moments_muB": {"molecule": 3.0, "Co1": 2.58, "Cl2": 0.21, "Cl3": 0.21}}]}, "notes_on_the_results": {"doubts": ["In the surface with 2 hfac on its Co atom and 2 Cl fewer the ligands come within 2.9 Å of their periodic images, so its energy is that of a crowded layer."]}, "run_times": ["r²SCAN+rVV10 relaxation in our DFT code, with the learned potential PET-MAD choosing the steps, 13 runs (69 to 98 atoms): 333 to 1,453 s each on 16 vCPUs (AMD EPYC, Intel Xeon).", "r²SCAN+rVV10 single point in our DFT code, with a search for lower electronic states, 13 runs (69 to 98 atoms): 234 to 615 s each on 16 vCPUs (AMD EPYC).", "search for low forms with the learned potential PET-MAD and D3(BJ), 7 runs (69 to 98 atoms): 965 to 1,772 s each on 16 vCPUs (AMD EPYC).", "search for low forms with the learned potential PET-MAD and D3(BJ) (72 atoms): 906 s on 32 vCPUs (Intel Xeon).", "rev-vdW-DF2 single point in our DFT code, with a search for lower electronic states, 5 runs (69 to 98 atoms): 100 to 287 s each on 16 vCPUs (AMD EPYC).", "RPBE single point in our DFT code, with a search for lower electronic states, 5 runs (69 to 98 atoms): 73 to 213 s each on 16 vCPUs (AMD EPYC).", "HSE06-D3(BJ) single point in our DFT code, with a search for lower electronic states, 2 runs (69 to 72 atoms): 38 to 58 s each on one H100.", "ωB97M-V single point in our DFT code, with a search for lower electronic states, 5 runs (69 to 98 atoms): 108 to 126 s each on one H200.", "anneals by molecular dynamics, and relaxations with a learned potential, and not DFT, 4 runs (69 to 98 atoms): 50 to 108 s each on one shared H100.", "HSE06-D3(BJ) single point in our DFT code, with a search for lower electronic states, 3 runs (69 to 98 atoms): 42 to 67 s each on one H200.", "search for a molecule's low forms with the learned potential OrbMol-v2, 4 runs (2 to 29 atoms): 9 to 388 s each on 8 vCPUs (AMD EPYC).", "r²SCAN+rVV10 relaxation of a molecule in our DFT code, with the learned potential OrbMol-v2 choosing the steps, 5 runs (2 to 29 atoms): 13 to 781 s each on 16 vCPUs (AMD EPYC).", "r²SCAN+rVV10 single point of a molecule in our DFT code, with a search for lower electronic states, 3 runs (15 to 29 atoms): 29 to 328 s each on 16 vCPUs (AMD EPYC).", "rev-vdW-DF2 single point of a molecule in our DFT code, with a search for lower electronic states, 2 runs (15 to 29 atoms): 20 to 123 s each on 16 vCPUs (AMD EPYC).", "RPBE single point of a molecule in our DFT code, with a search for lower electronic states, 2 runs (15 to 29 atoms): 13 to 74 s each on 16 vCPUs (AMD EPYC).", "HSE06-D3(BJ) single point of a molecule in our DFT code, with a search for lower electronic states, 2 runs (3 to 15 atoms): 17 to 19 s each on one H200.", "ωB97M-V single point of a molecule in our DFT code, with a search for lower electronic states, 3 runs (3 to 29 atoms): 22 to 48 s each on one H200.", "r²SCAN+rVV10 single point of a molecule in our DFT code, with a search for lower electronic states, 2 runs (2 to 3 atoms): 37 to 79 s each on 8 vCPUs (AMD EPYC).", "rev-vdW-DF2 single point of a molecule in our DFT code, with a search for lower electronic states, 2 runs (2 to 3 atoms): 21 to 40 s each on 8 vCPUs (AMD EPYC).", "RPBE single point of a molecule in our DFT code, with a search for lower electronic states, 2 runs (2 to 3 atoms): 9 to 25 s each on 8 vCPUs (AMD EPYC).", "HSE06-D3(BJ) single point of a molecule in our DFT code, with a search for lower electronic states (2 atoms): 17 s on 8 vCPUs (AMD EPYC).", "ωB97M-V single point of a molecule in our DFT code, with a search for lower electronic states (2 atoms): 60 s on 8 vCPUs (AMD EPYC).", "HSE06-D3(BJ) single point of a molecule in our DFT code, with a search for lower electronic states (29 atoms): 17 s on one H100.", "r²SCAN+rVV10 single point of the bulk crystal in our DFT code, with a search for lower electronic states (3 atoms): 8 s on 16 vCPUs (AMD EPYC).", "rev-vdW-DF2 single point of the bulk crystal in our DFT code, with a search for lower electronic states (3 atoms): 6 s on 16 vCPUs (AMD EPYC).", "RPBE single point of the bulk crystal in our DFT code, with a search for lower electronic states (3 atoms): 6 s on 16 vCPUs (AMD EPYC).", "HSE06-D3(BJ) single point of the bulk crystal in our DFT code, with a search for lower electronic states (3 atoms): 100 s on 16 vCPUs (AMD EPYC).", "ωB97M-V single point of the bulk crystal in our DFT code, with a search for lower electronic states (3 atoms): 30 s on one H200."]}